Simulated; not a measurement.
{"formula": "GaPSe4", "space_group": "P2_1/c", "property": "band gap under pressure", "method": {"name": "r²SCAN+rVV10, from cells of slightly less and more volume with the shape and atoms relaxed, at 0 K", "program": "dft", "known_error": "In our tests of r²SCAN on nine mostly stiff crystals without moments, the gap's dE/d ln V was on average 1.0 eV from the measured one and its dE/dP 7 meV per GPa, though a soft crystal's error per GPa can be many times that."}, "notes": ["Its molecules, chains or layers are only weakly bound to one another, so the modulus, and any slope per GPa, is rough.", "The remaining notes are on the crystal's structure and ground state.", "The gap in r²SCAN+rVV10 is typically 20 to 30% too narrow, by our tests."], "structure": {"cell": {"a": 8.128, "b": 8.202, "c": 12.417, "beta": 129.97}, "sites": [["Ga", "4e", 0.1252, 0.0335, 0.3793], ["P", "4e", 0.1438, 0.2438, 0.644], ["Se", "4e", 0.2126, 0.7317, 0.9899], ["Se", "4e", 0.2516, 0.2232, 0.0197], ["Se", "4e", 0.2572, 0.0184, 0.7731], ["Se", "4e", 0.2896, 0.0307, 0.2727]], "relaxed_in": "r²SCAN+rVV10", "starting_structure": "a guess, made by putting other elements into another crystal's structure, and relaxing or resizing it with learned potentials"}, "values": {"gap_slope_with_pressure_meV_per_GPa": -219, "gap_slope_with_log_volume_eV": 3.46, "least_direct_gap_slope_with_log_volume_eV": 4.11, "hydrostatic_bulk_modulus_GPa": 15.8}, "ground_state": {"method": "r²SCAN+rVV10", "program": "dft", "energy_above_hull_meV_per_atom": 0, "band_gap_eV": 1.55, "magnetic_order": "none"}, "notes_on_the_results": {"notes": ["With 2% less and more volume (steps of 0.02 in ln V), and the shape and atoms relaxed, the pressure changes by +0.34 and −0.29 GPa, which is a bulk modulus of 15.8 GPa. Each 1% of volume changes a by 0.67%, b by 0.52% and c by 0.12%, and the angles too.", "The r²SCAN+rVV10 gap changes by −69 meV when squeezed and by +70 meV when stretched, so dE/d ln V is 3.46 eV and dE/dP is −218.7 meV per GPa.", "The least direct gap changes by −82 meV when squeezed and by +82 meV when stretched, so its dE/d ln V is 4.11 eV and its dE/dP is −259.5 meV per GPa."]}, "run_times": {"this_property": ["r²SCAN+rVV10 relaxation in a fixed cell, 9 runs (24 atoms, 72 k-points): from 13 s (1 step) to 71 s (5 steps) on 16 vCPUs, summing to 6.1 min.", "r²SCAN+rVV10 single point with band energies, 3 runs (24 atoms, 3×3×3 k-mesh): from 15 s (bands at 49 k-points) to 53 s (bands at 48 k-points) on 16 vCPUs, summing to 85 s.", "Together these used 2.0 vCPU-hours."]}}